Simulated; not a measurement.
{"step": "NH3* + F* → NH2* + HF*", "face": "MnP-type RhSi(011)", "about": "Part of a network of reactions for the thermal atomic layer deposition of RhSi on itself. The slab was cut from the crystal at rev-vdW-DF2's lattice (a = 5.570, b = 3.107, c = 6.393 Å), and is 7.0 Å thick, with its lowest 50% of atoms held and Si outermost. In rev-vdW-DF2 it had the lowest surface energy of 38 endings of 9 low-index faces that aren't polar, each in its smallest cell, at chemical potentials midway between those of the film's equilibria with its two neighbouring solids. In rev-vdW-DF2's tests of this slab with Cl, CO and an adatom, a finer k-mesh than the energies' moved an energy of adsorption by up to 0.02 eV (1.2%), and more held layers by 0.05 eV (3.8%), where the percentages are of those energies' mean size. The film is taken to be this form of the crystal, though it may grow in another, or be amorphous.", "method": "Plane-wave PAW DFT in our DFT code. rev-vdW-DF2 made the structures and vibrations, from starts that learned potentials proposed, and r²SCAN+rVV10, optB88-vdW and RPBE are single points on those structures. optB88-vdW is close kin to rev-vdW-DF2, so their agreement shows little, and RPBE has no dispersion, so it binds large fragments too weakly. A star marks what is adsorbed. Each fragment is alone in its cell on a clean face, where a film that grows is crowded and rough. Energies are electronic, with no zero-point energy unless they say so. The slab is Rh48Si48, with its lowest 48 atoms held, in a cell of 1.58 nm² by 22.5 Å, with a dipole correction. Its k-mesh is 2×2 shifted for structures and 2×2 shifted for energies, which are extrapolated from a Gaussian smearing of 0.2 eV. Each energy had a search for lower electronic states. rev-vdW-DF2's also tested for a magnet, and the other methods have spin only where it found one. Wavenumbers are with the slab held still, so by the reduced mass the stretch of a bond to one of its atoms is too low, by up to about half where that atom is much the lighter. Reactants and products are each at their lowest found, and apart, from runs that aren't among those timed here. Atoms count as bonded within 1.22 times the sum of their covalent radii plus 0.1 Å, and hollows of different stacking aren't told apart.", "search": "The learned potential PET-MAD began 18 scans and 40 guesses with the bonds half made, and refined the lowest, which it also tried at 24 other places. Another learned potential climbed from 32 copies of the lowest tops. DFT tried 4 of the lowest paths, and a lower one may exist. Moves between sites and conformers are taken to be faster than the step. One calculator jumped between all these structures, which is the likely cause of any warning on its trajectory's energy.", "known_errors": ["Against 15 barriers of small molecules on Ru, Rh, Ir and NiAl, derived from measurements (three are those of functionals that match molecular beams, one of them RPBE), the mean absolute error was 0.41 eV (46% of the mean size) in rev-vdW-DF2, 0.50 (55%) in r²SCAN+rVV10, 0.35 (39%) in optB88-vdW and 0.16 (18%) in RPBE. On average rev-vdW-DF2 put the 7 from the gas 0.56 eV (77%) too low, the 5 splittings on the surface 0.29 eV (31%) too low and the 3 recombinations 0.28 eV (22%) too high. In rev-vdW-DF2, 29 differences between them of over 0.2 eV (0.87 on average) were 58% off, and 86% had the right sign. So rev-vdW-DF2 missed our pass mark (0.2 eV and 25%, with differences under 50% off and 85% right in sign). RPBE met it. Trends between faces are barely tested. No measured case had a halogen, a precursor or a large ligand, or was on Mo or a silicide.", "A random 162 steps were searched again on PET-MAD alone, about three times as hard and from another seed. In rev-vdW-DF2 its top was over 0.1 eV lower (about 14% of a typical barrier) in 24, and that much higher in 11. Only 10 of the lower ones were converged saddles that lead to the products, and those were at most 0.5 eV lower.", "As a test of the program alone, VASP made r²SCAN+rVV10 single points on the same structures for 1099 steps of smaller fragments without spin. Its barriers differed from our DFT code's by a mean 0.004 eV (0.6% of their mean size), and by at most 0.03."], "outcome": "The top is a saddle that was converged on DFT's forces, with a negative curvature along its mode. DFT relaxations from its two sides gave the structures before and after it. Those could stop at 0.05 eV/Å, so either may be a shelf and no true minimum. The saddle's mode hardly changes the reacting N–H or H–F distance, so it's mainly another motion, such as a turn, a slide or an approach to the slab.", "top_above_the_reactants_eV": {"rev-vdW-DF2": 1.39, "r²SCAN+rVV10": 1.53, "optB88-vdW": 1.39, "RPBE": 1.32, "range": "0.21 eV, 15% of their mean size (0.14 eV without RPBE)"}, "reaction_energy_eV": {"rev-vdW-DF2": 1.56, "r²SCAN+rVV10": 1.71, "optB88-vdW": 1.55, "RPBE": 1.45, "range": "0.26 eV, 17% of their mean size (0.16 eV without RPBE)", "signs": "agree"}, "rates": {"about": "By transition-state theory, at kT/h over the highest in free energy of the top and the two sides, with no tunnelling, diffusion or count of equivalent paths. Where two fragments meet, a constant is per site, and is to be multiplied by both coverages. The adsorbate's atoms vibrate harmonically on a rigid slab, with imaginary modes and those under 50 cm⁻¹ raised to that, which understates the entropy of what is loosely bound.", "°C": [200, 300, 400], "forward": {"rev-vdW-DF2_zero_point_change_to_the_top_eV": -0.08, "rev-vdW-DF2_prefactor_over_the_top_at_300_°C_per_s": "1.9e+12", "log10_rate_constant_per_s": {"rev-vdW-DF2": [-1.7, 0.8, 2.5], "r²SCAN+rVV10": [-3.2, -0.5, 1.4], "optB88-vdW": [-1.6, 0.8, 2.5], "RPBE": [-1.0, 1.4, 3.0], "range": [2.2, 1.9, 1.6], "range_without_RPBE": [1.6, 1.3, 1.1]}}, "backward": {"rev-vdW-DF2_zero_point_change_to_the_top_eV": 0.06, "rev-vdW-DF2_prefactor_over_the_top_at_300_°C_per_s": "1.1e+11", "log10_rate_constant_per_s": {"rev-vdW-DF2": [12.3, 12.0, 11.8], "r²SCAN+rVV10": [12.4, 12.0, 11.8], "optB88-vdW": [12.2, 11.9, 11.7], "RPBE": [11.9, 11.6, 11.5], "range": [0.5, 0.4, 0.3], "range_without_RPBE": [0.2, 0.1, 0.1]}}}, "in_rev-vdW-DF2": {"apart": {"NH3*": "N to 1 Si", "F*": "F to 1 Si", "HF*": "no bond to the slab", "NH2*": "N to 1 Si"}, "along_the_path": {"before": {"eV_against_the_top_on_the_structures_mesh": -1.49, "parting_N1–H4_Å": 1.03, "forming_H4–F5_Å": 2.34, "bonded": "N to 1 Si; F to 1 Si"}, "top": {"eV_against_the_top_on_the_structures_mesh": 0.0, "parting_N1–H4_Å": 1.61, "forming_H4–F5_Å": 0.99, "bonded": "N to 1 Si"}, "after": {"eV_against_the_top_on_the_structures_mesh": -0.03, "parting_N1–H4_Å": 1.62, "forming_H4–F5_Å": 0.99, "bonded": "N to 1 Si"}}, "at_the_top": {"bonds_to_the_slab_Å": {"N1–Si(s)": [1.79]}, "own_bonds_Å": {"N1–H2": 1.02, "N1–H3": 1.02, "H4–F5": 0.99}, "bader_charge_e": -0.79, "bader_charges_e": {"N1": -1.44, "H2": 0.37, "H3": 0.38, "H4": 0.67, "F5": -0.76}, "work_function_eV": {"clean": 4.84, "with_it": 4.87}, "largest_move_of_a_slab_atom_Å": 0.22, "wavenumbers_cm-1": "36i 66 107 136 303 346 552 678 803 1030 1050 1505 2688 3364 3453", "structure_Å": "N1 0.00 0.00 1.99; H2 -0.55 -0.70 2.50; H3 0.97 -0.05 2.32; H4 -0.42 1.51 2.35; F5 -0.62 2.48 2.43; Si(s) -0.18 -0.04 0.22"}}, "notes": ["In rev-vdW-DF2, r²SCAN+rVV10, optB88-vdW, RPBE the top lies below the reactants or the products, so the barrier is only the rise to the higher of those."], "run_times": ["a search for a fragment's poses with the learned potential PET-MAD (100 atoms): 235 s on 16 vCPUs (Intel Xeon).", "a search for a step's saddles with the learned potential PET-MAD (101 atoms): 1,563 s on 16 vCPUs (AMD EPYC).", "rev-vdW-DF2 search for a saddle and its ends in our DFT code, with the learned potential PET-MAD choosing the steps, 2 runs (101 atoms): 711 to 1,961 s each on 16 vCPUs (AMD EPYC, Intel Xeon).", "rev-vdW-DF2 relaxation of a slab in our DFT code (96 atoms): 34 s on 16 vCPUs (AMD EPYC).", "rev-vdW-DF2 single point on a slab in our DFT code, with a search for lower electronic states, 3 runs (96 to 101 atoms): 20 to 247 s each on 16 vCPUs (AMD EPYC).", "r²SCAN+rVV10 single point on a slab in our DFT code, with a search for lower electronic states, 2 runs (96 to 101 atoms): 98 to 210 s each on 16 vCPUs (AMD EPYC, Intel Xeon).", "optB88-vdW single point on a slab in our DFT code, with a search for lower electronic states, 2 runs (96 to 101 atoms): 34 to 36 s each on 16 vCPUs (AMD EPYC).", "RPBE single point on a slab in our DFT code, with a search for lower electronic states, 2 runs (96 to 101 atoms): 19 to 26 s each on 16 vCPUs (AMD EPYC).", "searches for saddles and their ends with a learned potential, and not DFT (101 atoms): 13 s on one shared H100.", "rev-vdW-DF2 force constants of an adsorbate by finite differences in our DFT code (101 atoms): 1,062 s on 16 vCPUs (Intel Xeon)."]}